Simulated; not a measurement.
{"formula": "Rb3La2NpS6", "space_group": "C2/m", "property": "refractive index and optical absorption", "method": {"name": "r²SCAN+rVV10 by independent particles, moved to HSE06's gap, without excitons, local fields, phonons or spin–orbit coupling", "program": "dft", "known_error": "We have no test on magnets, and in our tests on 54 other crystals with direct gaps over 1.2 eV, it missed the refractive index measured below the gap by 3% on average."}, "notes": ["Spin–orbit coupling, which is left out, splits a partly filled f shell, and may change the gap and this spectrum markedly.", "The onsets share the error of HSE06's gap. We have no test on such magnets, and in our tests on four magnetic dioxides of actinides HSE06 missed the measured gap by 0.3 eV on average.", "The remaining notes are on the crystal's structure and ground state.", "A partly filled 5f shell has several states in r²SCAN, and a calculation can end in one that is up to 0.1 eV per atom above the lowest, with another gap and another ranking of the magnetic orders.", "The ground state's moments on neptunium are the spins alone, without the orbital moments that spin–orbit coupling brings. The real moments on neptunium, and their order, may be quite different, or they may vanish.", "r²SCAN puts the filled 5f levels of neptunium too high and the empty ones too low, so the real gap may be much wider than r²SCAN's.", "With spin–orbit coupling a gap in r²SCAN+rVV10 is usually too narrow, so it needn't be nearer the real one than the gap without.", "r²SCAN+rVV10 can choose the wrong magnetic order, or give one to a crystal that really has none."], "caution": "The crystal's structure or ground state is in some doubt; see the notes after the results.", "values": {"refractive_index_at_long_wavelengths": 2.18, "electronic_permittivity": 4.73, "refractive_index_at_589_nm": 2.41, "refractive_index_at_589_nm_by_polarisation": {"perpendicular to the ab plane": 2.14, "at 21° from b": 2.53, "at 21° from a": 2.53}, "birefringence_at_long_wavelengths": 0.182, "birefringence_at_589_nm": 0.396, "abbe_number": null, "onset_of_direct_absorption_at_1_per_μm_eV": 2.18, "onset_above_band_gap_eV": 0.07, "onset_of_direct_absorption_at_10_per_μm_eV": 2.68, "direct_absorption_at_589_nm_per_μm": 0, "efficiency_of_an_ideal_solar_cell_0.5_μm_thick_by_direct_absorption_percent": 18.2}, "structure": {"cell": {"a": 7.369, "b": 12.766, "c": 7.992, "beta": 107.87}, "sites": [["Rb", "2a", 0, 0, 0], ["Rb", "4g", 0, 0.3322, 0], ["La", "4h", 0, 0.1661, 0.5], ["Np", "2d", 0, 0.5, 0.5], ["S", "4i", 0.2396, 0, 0.7004], ["S", "8j", 0.2305, 0.3365, 0.6997]], "relaxed_in": "r²SCAN+rVV10", "starting_structure": "a calculated one from the Alexandria database"}, "ground_state": {"method": "r²SCAN+rVV10", "program": "dft", "energy_above_hull_meV_per_atom": 0, "magnetic_order": "antiferromagnetic", "kind_of_order_is_decided_in_this_method": false}, "notes_on_the_results": {"notes": ["Every transition is moved up by 0.85 eV, which makes the least direct gap 2.15 eV, as in HSE06. The band gap in HSE06 is 2.12 eV, and without phonons nothing is absorbed between the two.", "The transition across r²SCAN+rVV10's least direct gap is weak: its Kane energy 2|p|²/m is 0.14 eV, as a mean over polarisations. The first transition at that point whose mean Kane energy is 1 eV or more lies 1.95 eV higher.", "Some polarisation reaches 1 per μm at 2.16 eV, and at 2.53 eV all of them do, a spread of 0.37 eV. The first polarisation lies at 32° from a and the last perpendicular to the ab plane, 89° apart.", "Up to 9 eV, the mean ε₂, smoothed by 0.1 eV, has peaks of 1.6 at 2.7 eV, 0.97 at 3.7 eV, 5.9 at 5.6 eV and 6.4 at 7.7 eV.", "The mean index rises by 0.0943 from 656 to 486 nm, for an Abbe number of 15.0, which doesn't count, since the crystal absorbs at or near those wavelengths.", "Sunlight (AM1.5G) offers 12.2 mA/cm² above the band gap of 2.12 eV, of which a film 500 nm thick on a mirror, with no reflection at its front, absorbs 10.9. With only the radiative loss of a perfect absorber with that gap, a film's efficiency would be 18.2%.", "In a magnet one shift for all transitions is crude, and those within an ion's own shell, which colour many such crystals, are missing. With Np, spin–orbit coupling could lower the edge by anything from almost nothing to about 1.2 eV, and no value from this spectrum is corrected for that. If p, d or f levels of Np form a band edge, spin–orbit coupling mixes them, which can brighten a weak or forbidden transition, though not one that parity forbids, and can shrink the spread between polarisations. r²SCAN+rVV10 misplaces the f levels of La and Np, so the transitions from or to them are unreliable.", "The remaining notes are on the crystal's structure and ground state.", "The magnetic order is undecided, since the orders that were compared may have ended in different structures or states."]}, "run_times": {"this_property": ["HSE06 single point with band energies, 2 runs (24 atoms, 12 k-points, bands at 6 k-points, spin-polarised): 27 min each on 32 vCPUs.", "PBEsol+U single point, with its SCF unconverged (24 atoms, 4 k-points, spin-polarised): 73 s on 4 vCPUs (Intel Xeon).", "PBEsol+U single point, 2 runs (24 atoms, 4 k-points, spin-polarised): 24 to 54 s each on 4 vCPUs (Intel Xeon).", "PBEsol+U search for the lowest filling of the orbitals (24 atoms, 4 k-points, spin-polarised, light settings): 3.1 min on 4 vCPUs (Intel Xeon).", "r²SCAN+rVV10 single point with independent-particle optics, with its SCF unconverged, 2 runs (24 atoms, 72 k-points, 197 empty bands, spin-polarised): 3.2 to 16 min each on 16 vCPUs.", "r²SCAN+rVV10 single point with independent-particle optics (24 atoms, 72 k-points, 197 empty bands, k·p interpolation between the k-points, spin-polarised): 72 min on 32 vCPUs (Intel Xeon).", "r²SCAN+rVV10 single point with independent-particle optics (24 atoms, 72 k-points, 1 k-point for the optics, 110 empty bands, spin-polarised): 60 min on 16 vCPUs (Intel Xeon).", "Together these used 89 vCPU-hours."]}}